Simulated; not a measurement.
{"formula": "Y4NiSb", "space_group": "P2_1/m", "property": "magnetic ground state among collinear orders", "method": {"name": "r²SCAN", "program": "dft", "known_error": "On metals with no moment on V to Ni or in an f shell in our tests, it told rightly whether a magnet has a net moment or is an antiferromagnet in 4 of 7, gave moments to 7 of 18 that have no magnetic order, and made weak magnets' moments several times too large. Its competing phases and elements may have used any of our builds. Put on one zero, their energies agreed within 0.13 meV per atom in nine of ten, but about one magnetic run in fifty ended in another state."}, "notes": ["The moments are spins alone, and a site's is that within a sphere whose radius is about 0.4 of its atom's shortest bond.", "A label such as Y2 counts that element's sites, in the structure's order.", "The values with spin–orbit coupling rest on a further run, with no atom moved and the spins started along c. All the others leave it out.", "The polarisation is averaged over about 0.1 eV."], "caution": "Some of these results are doubtful; see the notes after them.", "values": {"magnetic_order": "ferromagnetic", "kind_of_order_is_decided_in_this_method": false, "net_moment_μB_per_formula_unit": 0.77, "magnetisation_T": 0.056, "site_moments_μB": {"Y2": 0.12, "Y3": 0.05, "Ni": -0.03}, "spin_polarisation_at_fermi_level_percent": 16, "with_spin_orbit": {"net_spin_moment_μB_per_formula_unit": 0.79}, "without_it_on_the_same_k_points": {"net_spin_moment_μB_per_formula_unit": 0.79}, "list_of_orders": [{"order": "parallel spins", "energy_meV_per_magnetic_atom": 0}, {"order": "no moments", "energy_meV_per_magnetic_atom": 24}]}, "structure": {"cell": {"a": 6.121, "b": 6.605, "c": 8.49, "beta": 109.36}, "sites": [["Y", "2e", 0.053, 0.25, 0.4097], ["Y", "2e", 0.1019, 0.25, 0.8806], ["Y", "4f", 0.4895, -0.0009, 0.2945], ["Ni", "2e", 0.7568, 0.25, 0.5688], ["Sb", "2e", 0.7061, 0.25, 0.0463]], "relaxed_in": "r²SCAN", "starting_structure": "a calculated one from the Alexandria database"}, "ground_state": {"method": "r²SCAN", "program": "dft", "energy_above_hull_meV_per_atom": 69}, "notes_on_the_results": {"notes": ["A rougher run with slight opposed spins ended close enough in energy to parallel spins that those may not be the lowest, so the kind of order isn't decided.", "By their coarse meshes of k-points, the list's energies can be several meV off.", "DFT often gives a metal weak moments that the real one lacks, so this one's may not be real.", "This is the lowest state found from seven collinear starts. The list's distances and energies, per magnetic atom, are from rougher runs with fewer k-points, on the structure relaxed from parallel spins. With the two compared states relaxed and with the full k-points, the best other state lies 19.4 meV per magnetic atom higher. Most of the moment lies outside the spheres of the atoms that count as magnetic, so these energies aren't couplings between those atoms' spins. One rougher run, whose opposed spins are slight within the atomic spheres, ended 5.8 meV per magnetic atom above parallel spins, and isn't counted among the other states. So parallel spins may lead by less or not at all. The atoms that count as magnetic here are 1/4 of the Y."]}}